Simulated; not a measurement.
{"formula": "DyZnPO", "space_group": "R-3m", "property": "infrared spectrum", "method": {"name": "r²SCAN, from the harmonic vibrations at Γ and the Born charges", "program": "our DFT code", "known_error": "In our tests of r²SCAN on 200 measured infrared and Raman lines of 41 crystals, half of the frequencies were within 1.6% and nine in ten within 7%, soft ones worst, but no intensity was compared with a measurement; none of those tests used our PAW files with 4f in the core."}, "notes": ["By symmetry, the optical modes are 4A1g + 4Eg, seen in Raman spectra alone; and 3A2u + 3Eu, seen in infrared spectra alone.", "Only a few kinds of bond are examined in naming a mode's motion, so it may also stretch others.", "The lines are at their harmonic, transverse frequencies. Stability away from Γ wasn't calculated. Intensities are areas, averaged over directions and for a mole of the formula as it's written. A relative one has the largest as 100, and is null where symmetry forbids the line. Brackets give the direction of the field that is absorbed. Only the main shares of the kinetic energy are given.", "The remaining notes are on the crystal's structure and ground state.", "Dy is calculated as trivalent, with its 4f electrons held in the core, so their moment and levels are left out. Its PAW file is pslibrary's, regenerated with an added f projector that was set by agreement with VASP.", "The gap in r²SCAN is typically 20 to 30% too narrow, by our tests."], "caution": "The crystal's structure or ground state is in some doubt; see the notes after the results.", "structure": {"cell": {"a": 3.869, "c": 30.236}, "sites": [["Dy", "6c", 0, 0, 0.1203], ["Zn", "6c", 0, 0, 0.3037], ["P", "6c", 0, 0, 0.3879], ["O", "6c", 0, 0, 0.1945]], "relaxed_in": "r²SCAN", "starting_structure": "a calculated one from the Materials Project"}, "values": {"infrared_active_lines": 6, "strongest_line_cm-1": 295, "its_intensity_km_per_mol": 1039, "total_intensity_km_per_mol": 3047, "highest_polar_longitudinal_frequency_cm-1": 568, "lines": [{"frequency_cm-1": 81, "symmetry": "Eg", "relative_intensity": null, "raman_active": true, "kinetic_energy": "Dy 41%, Zn 41%, P 17%"}, {"frequency_cm-1": 88, "symmetry": "Eu (⊥ c)", "relative_intensity": 3, "raman_active": false, "kinetic_energy": "Zn 51%, Dy 33%"}, {"frequency_cm-1": 111, "symmetry": "Eg", "relative_intensity": null, "raman_active": true, "kinetic_energy": "Dy 57%, Zn 33%"}, {"frequency_cm-1": 136, "symmetry": "A1g", "relative_intensity": null, "raman_active": true, "kinetic_energy": "Zn 97%"}, {"frequency_cm-1": 136, "symmetry": "A2u (∥ c)", "relative_intensity": 3, "raman_active": false, "kinetic_energy": "Zn 54%, Dy 33%"}, {"frequency_cm-1": 182, "symmetry": "A1g", "relative_intensity": null, "raman_active": true, "kinetic_energy": "Dy 92%"}, {"frequency_cm-1": 230, "symmetry": "A2u (∥ c)", "relative_intensity": 63, "raman_active": false, "kinetic_energy": "P 67%, Zn 21%", "motion": "stretches Zn–P"}, {"frequency_cm-1": 295, "symmetry": "Eu (⊥ c)", "relative_intensity": 100, "raman_active": false, "kinetic_energy": "P 68%, Zn 25%", "motion": "stretches Zn–P"}, {"frequency_cm-1": 307, "symmetry": "Eg", "relative_intensity": null, "raman_active": true, "kinetic_energy": "P 73%, Zn 26%", "motion": "stretches Zn–P"}, {"frequency_cm-1": 325, "symmetry": "A1g", "relative_intensity": null, "raman_active": true, "kinetic_energy": "P 95%", "motion": "stretches Zn–P"}, {"frequency_cm-1": 336, "symmetry": "Eu (⊥ c)", "relative_intensity": 59, "raman_active": false, "kinetic_energy": "O 87%", "motion": "stretches Dy–O"}, {"frequency_cm-1": 407, "symmetry": "Eg", "relative_intensity": null, "raman_active": true, "kinetic_energy": "O 98%", "motion": "stretches Dy–O"}, {"frequency_cm-1": 470, "symmetry": "A2u (∥ c)", "relative_intensity": 66, "raman_active": false, "kinetic_energy": "O 83%", "motion": "stretches Dy–O"}, {"frequency_cm-1": 472, "symmetry": "A1g", "relative_intensity": null, "raman_active": true, "kinetic_energy": "O 100%", "motion": "stretches Dy–O"}]}, "ground_state": {"method": "r²SCAN", "program": "our DFT code", "energy_above_hull_meV_per_atom": 0, "magnetic_order_without_4f_moments": "none"}, "notes_on_the_results": {"notes": ["The Born charges, as means over directions and each element's atoms, are 4.27 for Dy, 1.62 for Zn, −2.75 for P and −3.14 for O. A line's dipole needn't follow from the mean Born charges, since their principal values run from 1.23 to 1.82 for Zn and from −4.01 to −2.71 for O.", "The remaining notes are on the crystal's structure and ground state.", "Learned potentials relaxed some other structures of this formula and put them higher, and DFT didn't calculate them, so one may still be lower."]}, "run_times": {"this_property": ["Our DFT code, r²SCAN DFPT Γ-point phonons, permittivity and Born charges with their ground state (8 atoms, 121 k-points, 864-point k-mesh for the field's response in a reduced basis, 2,560-point k-mesh for the sum of the electric susceptibility): 7.1 min on 16 vCPUs (Intel Xeon)."]}}